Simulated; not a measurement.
{"formula": "MnSb2O4", "space_group": "P4_2/mbc", "property": "magnetic ordering temperature, exchange couplings and magnons", "method": {"name": "r²SCAN linear response, with a classical Monte Carlo", "program": "The DFT code and UppASD 6.0.2"}, "notes": ["The spins are turned slightly, with all the electrons free to relax, and the energy is mapped on E = −Σ J e·e over pairs of unit vectors, so a positive J favours parallel spins.", "The magnons are from linear spin-wave theory without anisotropy.", "The response leaves out the U with which the crystal was relaxed.", "The Curie–Weiss temperature is much rougher than an ordering temperature, and can have the wrong sign where couplings compete.", "A coupling's neighbours are the number of such pairs that an atom of its first site has, on average.", "With the same couplings, quantum spins S would have mean-field and Curie–Weiss temperatures (S + 1)/S times as large as these classical ones.", "The values leave out spin–orbit coupling.", "The remaining notes are on the crystal's structure and ground state.", "In our tests on oxides of divalent Mn or Ni, the gap in r²SCAN with a U was mostly too narrow, by up to 1.8 eV.", "r²SCAN+U can choose the wrong magnetic order, or give one to a crystal that really has none."], "structure": {"cell": {"a": 8.763, "c": 6.007}, "sites": [["Mn", "4d", 0, 0.5, 0.25], ["Sb", "8h", 0.1676, 0.18, 0], ["O", "8g", 0.18, 0.68, 0.25], ["O", "8h", 0.1438, 0.3999, 0]], "relaxed_in": "r²SCAN+U (U = 1.7 eV on Mn)", "starting_structure": "a calculated one from the Materials Project"}, "values": {"neel_temperature_K": 72, "mean_field_temperature_K": 131, "curie_weiss_temperature_K": -148, "model_keeps_the_order": true, "magnon_bandwidth_meV": 14, "fastest_magnon_speed_km_per_s": 6.2, "slowest_magnon_speed_km_per_s": 4.4, "mean_spins_with_what_they_induce_μB": {"Mn": 4.98}, "chief_couplings": [{"pair": "Mn–Mn", "distance_Å": 3.0, "neighbours": 2, "spins": "opposed", "J_meV": -13.7}, {"pair": "Mn–Mn", "distance_Å": 6.01, "neighbours": 2, "spins": "parallel", "J_meV": -0.5}, {"pair": "Mn–Mn", "distance_Å": 6.2, "neighbours": 4, "spins": "parallel", "J_meV": -0.28}, {"pair": "Mn–Mn", "distance_Å": 6.89, "neighbours": 8, "spins": "opposed", "J_meV": -1.1}]}, "measured": ["The measured magnetic order is antiferromagnetic, in an A-type pattern, at 5 K, by neutron diffraction, on a powder (Cumby et al., Journal of Materials Chemistry C, 2016).", "The measured Néel temperature is 55 K (quoted by Cumby et al., Journal of Materials Chemistry C, 2016).", "The measured Weiss temperature is −190 K, from the magnetic susceptibility, on a polycrystal (Cumby et al., Journal of Materials Chemistry C, 2016).", "A real order can be non-collinear, or repeat over a longer distance than any of the few arrangements that are calculated.", "A measured Weiss temperature is the intercept of a fit, and depends on the range that is fitted and on the crystal field as well as on the exchange.", "Measured: Curie-Weiss temperature -190 K (from the magnetic susceptibility, on a polycrystal)."], "ground_state": {"method": "r²SCAN+U", "program": "dft", "energy_above_hull_meV_per_atom": 0, "magnetic_order": "antiferromagnetic"}, "notes_on_the_results": {"notes": ["In this calculation it is an insulator.", "All of one atom's couplings add up to: Mn +33.8 meV. In such a sum each counts as positive where it favours this order. The model fades them out between 7 and 14 Å, and each sum is of the faded ones, though the chief couplings are given whole. In the model, parallel spins lie 36 meV per spin above this order, with the structure held.", "In the model this order is stable against every small turn, so no spiral, canting or other order lies lower.", "The response is on a k-mesh of 54 points, with a smearing of 0.05 eV.", "For Cr, Mn, Fe and Ni, r²SCAN's couplings are usually too strong (judging by Alaei et al., arXiv:2504.15764). Classical spins order too low, which partly hides that in the temperature."]}, "run_times": {"this_property": ["r²SCAN single point (28 atoms, 45 k-points, spin-polarised, light settings): 31 s on 4 vCPUs (AMD EPYC).", "r²SCAN single point with exchange couplings (28 atoms, 54 k-points, spin-polarised): 8.6 min on 16 vCPUs (Intel Xeon).", "UppASD, classical Heisenberg Monte Carlo temperature scan with the model's ground state and spin waves (4 spins and 200 couplings per cell, supercells of some thousands of spins): 2.8 min on 2 vCPUs (AMD EPYC).", "Together these used 2.4 vCPU-hours."]}}